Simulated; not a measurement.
{"material": "amorphous Al₀.₇Ti₀.₃O₁.₆₅ on monolayer WSe₂", "family": "amorphous insulators on monolayer channels", "design": {"channel": "WSe2", "host": "Al", "guest": "Ti", "share": 0.3, "nitrogen": 0}, "what": "one periodic stack of amorphous Al₀.₇Ti₀.₃O₁.₆₅ and monolayer WSe₂, with two interfaces", "formula": "Al36Ti16W12H8O90Se24", "method": "A stack is periodic, with one perfect trigonal prismatic sheet of 12 formula units between the two faces of a film of the insulator. The film was melted and quenched alone by the learned potential PET-MAD, with every mass set to 25 u, and four hydrogens on each face, which extra anions balance (two H₂O in an oxide). Restraints kept it within 21 Å, the anions apart, and each hydrogen on an anion near its face. That potential, with D3's dispersion, laid the sheet on the film and set the stack's height. Then r²SCAN+rVV10 relaxed its atoms for up to about eight steps at Γ, and r²SCAN at one other k-point lined up the sheet and the film's middle by the potentials at their atoms. The insulator's edges are medians over 6 cells of the glass alone, which PET-MAD quenched and r²SCAN relaxed. They are from PBE0 with 1/ε∞ of exact exchange, in one snapshot of PET-MAD's zero-point and 300 K vibrations. The sheet is cut from the 2H crystal, as r²SCAN+rVV10 relaxes that. Its edges are the free sheet's in HSE06, each moved as spin–orbit coupling moves r²SCAN's. The code is our DFT code, but for the crystal, the spin–orbit shifts and the glass's ε∞, which are VASP's.", "check_against_measurements": {"summary": "This method failed its check, against 20 barriers for holes by photoemission on MoS₂ and WS₂ of one or more layers. A change of insulator was 1.31 eV off (root mean square), where 0.5 was allowed and predicting no change gives 1.28. The values were 1.0 eV off, and the worst, one each of TiO₂ and ZnO, 2.5 eV. Three changes of channel on silica were 0.95 eV off, against 0.57. Six conduction edges by internal photoemission were from 0.4 eV too low to 1.4 eV too high. These figures are from before hydrogen was tethered to the anions in the melt. The channel's gap, which the barrier for electrons subtracts, is unchecked, as are the density, the permittivity and the bonds.", "properties": {}}, "caveats": ["The barriers rest on the dipoles of the film's faces, which the potential and the assumed amount of hydrogen set, and the standard errors leave that out. The potential feels no long-range field, and nothing keeps a film unpolarised. So a stack's barriers are for the film's middle, between faces whose own can differ by 2 eV. An insulator that is grown on a sheet may meet it quite differently, and its screening of the sheet's gap isn't included.", "A stack has a gap if r²SCAN gives it over 0.3 eV at its one k-point. The others are averaged in, and the mean is unsound if they are the majority.", "By our own rule, a cell is partly crystallised if its cations' strongest Bragg peak is over half a perfect crystal's. Glassy ones have 0.15 to 0.4 of it, and some lie between.", "The hybrid's gaps of these glasses can miss those of real films by about 2 eV either way. Silica's is 9.9 eV against a measured 8.9 (Afanas'ev and Stesmans, 2000).", "The quick quench leaves defects in some films, such as molecules of water, or silicon with under four anions."], "this_stack": {"electron_barrier_ev": 0.424, "hole_barrier_ev": 3.871, "r2scan_gap_at_one_k_point_ev": 1.059}, "mean_of_all_stacks": {"electron_barrier_ev": 0.297, "hole_barrier_ev": 3.999, "percent_with_a_gap": 87.5}, "partly_crystallised": false, "strongest_bragg_peak_of_the_cations": 0.208, "closest_pair_across_without_hydrogen": {"atoms": "Se–O", "angstrom": 2.98}, "hydrogens_on_no_anion": 0, "oxygens_with_two_or_more_hydrogens": 0, "quench_ps": 13.8, "structure_from_learned_potential": {"lattice_angstrom": [[11.424, 0.0, 0.0], [-5.712, 9.894, 0.0], [0.0, 0.0, 27.075]], "sites_fractional": [["W", 0.1857, 0.6654, 0.059], ["Se", 0.8523, 0.3313, 0.997], ["Se", 0.8522, 0.3323, 0.1194], ["W", 0.352, 0.9986, 0.059], ["Se", 0.0194, 0.6656, 0.9973], ["Se", 0.0181, 0.6649, 0.1201], ["W", 0.1878, 0.1661, 0.0588], ["Se", 0.852, 0.8322, 0.9971], ["Se", 0.8517, 0.832, 0.1203], ["W", 0.3523, 0.4989, 0.0588], ["Se", 0.0208, 0.1656, 0.9984], ["Se", 0.02, 0.1655, 0.1194], ["W", 0.5176, 0.8309, 0.059], ["Se", 0.1858, 0.4991, 0.9972], ["Se", 0.1853, 0.4985, 0.1204], ["W", 0.5188, 0.3327, 0.0586], ["Se", 0.1859, 0.9986, 0.9974], ["Se", 0.1851, 0.9986, 0.1203], ["W", 0.6854, 0.6655, 0.0587], ["Se", 0.3529, 0.3325, 0.997], ["Se", 0.3529, 0.3328, 0.1203], ["W", 0.8519, 0.9978, 0.0587], ["Se", 0.5187, 0.6653, 0.9973], ["Se", 0.519, 0.6652, 0.1204], ["W", 0.6854, 0.165, 0.0586], ["Se", 0.352, 0.8322, 0.9975], ["Se", 0.3518, 0.8322, 0.1207], ["W", 0.8522, 0.4991, 0.0583], ["Se", 0.5192, 0.1654, 0.9976], ["Se", 0.5194, 0.1662, 0.12], ["W", 0.0184, 0.8318, 0.0588], ["Se", 0.6853, 0.4987, 0.9971], ["Se", 0.6857, 0.4989, 0.1199], ["W", 0.0199, 0.333, 0.0587], ["Se", 0.6845, 0.9975, 0.9977], ["Se", 0.6851, 0.9983, 0.1195], ["O", 0.6753, 0.1349, 0.7432], ["Ti", 0.4371, 0.1502, 0.538], ["O", 0.9724, 0.8924, 0.5706], ["O", 0.2903, 0.297, 0.3367], ["Al", 0.5518, 0.8711, 0.305], ["O", 0.5754, 0.9202, 0.2381], ["O", 0.639, 0.267, 0.5261], ["O", 0.7276, 0.7756, 0.561], ["Al", 0.6841, 0.9508, 0.6614], ["O", 0.9599, 0.4101, 0.7362], ["O", 0.722, 0.1927, 0.3916], ["O", 0.297, 0.8462, 0.6328], ["O", 0.1401, 0.6138, 0.3728], ["Ti", 0.4263, 0.5548, 0.4707], ["O", 0.2628, 0.0479, 0.5928], ["O", 0.0679, 0.1128, 0.6441], ["Al", 0.6889, 0.1921, 0.6755], ["Al", 0.9733, 0.6934, 0.6478], ["O", 0.4033, 0.8847, 0.7617], ["Al", 0.2372, 0.9636, 0.6482], ["O", 0.4709, 0.0228, 0.5602], ["Ti", 0.396, 0.3062, 0.3841], ["O", 0.5781, 0.4948, 0.3736], ["Ti", 0.9126, 0.2272, 0.413], ["Ti", 0.6739, 0.4769, 0.7225], ["Al", 0.1251, 0.5451, 0.432], ["O", 0.3426, 0.3662, 0.4447], ["O", 0.2553, 0.1868, 0.799], ["O", 0.8819, 0.6923, 0.4967], ["O", 0.3133, 0.0409, 0.7063], ["O", 0.5526, 0.5388, 0.5054], ["O", 0.72, 0.5237, 0.5768], ["Al", 0.099, 0.1514, 0.7783], ["O", 0.1507, 0.8796, 0.5062], ["O", 0.2327, 0.1258, 0.4025], ["Al", 0.9003, 0.511, 0.2893], ["O", 0.4048, 0.571, 0.7087], ["O", 0.043, 0.3243, 0.6021], ["Al", 0.3511, 0.1308, 0.8287], ["Ti", 0.1525, 0.2565, 0.6066], ["O", 0.1882, 0.8172, 0.3222], ["O", 0.4622, 0.1106, 0.4658], ["O", 0.2349, 0.5291, 0.4716], ["Al", 0.686, 0.2595, 0.7871], ["Al", 0.8233, 0.13, 0.8447], ["O", 0.6224, 0.7737, 0.3269], ["Al", 0.1983, 0.6739, 0.6161], ["O", 0.1076, 0.1459, 0.5486], ["Al", 0.1376, 0.0015, 0.5469], ["O", 0.8243, 0.0359, 0.4], ["Al", 0.5487, 0.4687, 0.5636], ["O", 0.1227, 0.4948, 0.824], ["Al", 0.4498, 0.2026, 0.7271], ["Al", 0.3807, 0.5363, 0.6444], ["O", 0.5633, 0.0264, 0.66], ["O", 0.0763, 0.62, 0.6613], ["O", 0.7072, 0.3823, 0.44], ["O", 0.1068, 0.7114, 0.7567], ["O", 0.8564, 0.5816, 0.6927], ["O", 0.0281, 0.2136, 0.4701], ["Ti", 0.6463, 0.2042, 0.4628], ["O", 0.5135, 0.0018, 0.3313], ["O", 0.4544, 0.297, 0.5708], ["O", 0.7263, 0.429, 0.7753], ["O", 0.4025, 0.1693, 0.8892], ["Al", 0.8719, 0.2132, 0.6064], ["O", 0.2843, 0.3627, 0.6554], ["Al", 0.191, 0.6579, 0.3099], ["O", 0.0618, 0.5365, 0.2758], ["O", 0.2489, 0.953, 0.817], ["Ti", 0.5817, 0.9501, 0.7681], ["O", 0.1565, 0.3207, 0.7511], ["O", 0.8027, 0.4452, 0.2352], ["O", 0.5207, 0.7419, 0.7955], ["O", 0.9563, 0.4049, 0.4295], ["O", 0.0497, 0.2596, 0.374], ["O", 0.8083, 0.1294, 0.6625], ["Ti", 0.632, 0.1987, 0.3389], ["O", 0.4341, 0.6783, 0.5252], ["O", 0.8837, 0.9366, 0.4809], ["Al", 0.128, 0.1621, 0.3593], ["O", 0.4508, 0.3577, 0.7278], ["O", 0.5083, 0.2364, 0.364], ["O", 0.8595, 0.1522, 0.2086], ["Ti", 0.0165, 0.3514, 0.7869], ["O", 0.8644, 0.6057, 0.4084], ["Al", 0.0505, 0.6877, 0.5214], ["Al", 0.5564, 0.6911, 0.7393], ["O", 0.3709, 0.7557, 0.3149], ["O", 0.5651, 0.8476, 0.61], ["Ti", 0.238, 0.9876, 0.4463], ["O", 0.7782, 0.2986, 0.6126], ["O", 0.9941, 0.0168, 0.3328], ["O", 0.8415, 0.0734, 0.5643], ["O", 0.2929, 0.594, 0.6104], ["Al", 0.8374, 0.7035, 0.5578], ["O", 0.9734, 0.6838, 0.5846], ["O", 0.8182, 0.9053, 0.6511], ["Ti", 0.0451, 0.7227, 0.3742], ["O", 0.7738, 0.148, 0.4774], ["Al", 0.3484, 0.8883, 0.3495], ["O", 0.1698, 0.6522, 0.5517], ["O", 0.6596, 0.6224, 0.7349], ["O", 0.262, 0.3998, 0.5414], ["Al", 0.8525, 0.9332, 0.5871], ["Al", 0.7673, 0.3978, 0.5634], ["O", 0.7648, 0.3986, 0.3318], ["O", 0.7742, 0.7788, 0.3937], ["O", 0.6241, 0.8599, 0.7169], ["O", 0.6065, 0.2858, 0.6919], ["O", 0.5001, 0.1849, 0.7893], ["O", 0.8466, 0.118, 0.9067], ["O", 0.303, 0.9027, 0.4098], ["O", 0.6739, 0.1992, 0.2665], ["O", 0.0666, 0.6474, 0.4579], ["Al", 0.8758, 0.0823, 0.4988], ["Ti", 0.2019, 0.2634, 0.4943], ["Al", 0.3142, 0.3867, 0.7217], ["Al", 0.5577, 0.7207, 0.5704], ["O", 0.9778, 0.1742, 0.8134], ["O", 0.6658, 0.9984, 0.826], ["Al", 0.2589, 0.5637, 0.5394], ["O", 0.491, 0.6543, 0.4181], ["O", 0.9013, 0.4828, 0.5218], ["O", 0.2672, 0.1276, 0.4989], ["O", 0.8277, 0.2787, 0.8217], ["O", 0.9375, 0.6608, 0.3219], ["Ti", 0.2456, 0.8848, 0.76], ["O", 0.5153, 0.5715, 0.6057], ["Al", 0.6055, 0.663, 0.3745], ["Al", 0.8836, 0.5046, 0.4579], ["Ti", 0.8892, 0.806, 0.4462], ["O", 0.0092, 0.0106, 0.7425], ["Al", 0.9989, 0.5714, 0.7208], ["Al", 0.7168, 0.4667, 0.382], ["O", 0.0593, 0.8662, 0.6665], ["Al", 0.4678, 0.9331, 0.6108], ["Al", 0.9804, 0.9706, 0.6822], ["O", 0.7399, 0.0142, 0.3045], ["Ti", 0.8179, 0.941, 0.3489], ["O", 0.0544, 0.8709, 0.4144], ["Al", 0.728, 0.0843, 0.2492], ["H", 0.8537, 0.4591, 0.2054], ["H", 0.5046, 0.8975, 0.2143], ["H", 0.7188, 0.2925, 0.2503], ["H", 0.9437, 0.2278, 0.2189], ["H", 0.1424, 0.5855, 0.8162], ["H", 0.9398, 0.1609, 0.9161], ["H", 0.3579, 0.0967, 0.9123], ["H", 0.5586, 0.7445, 0.8273]]}, "structure_after_r2scan": {"lattice_angstrom": [[11.424, 0.0, 0.0], [-5.712, 9.894, 0.0], [0.0, 0.0, 27.075]], "sites_fractional": [["W", 0.201, 0.6653, 0.0618], ["Se", 0.8679, 0.3321, 0.9996], ["Se", 0.8682, 0.3328, 0.1227], ["W", 0.3687, 0.9992, 0.0617], ["Se", 0.0351, 0.6658, 0.9997], ["Se", 0.0339, 0.6655, 0.1233], ["W", 0.2033, 0.1662, 0.0614], ["Se", 0.8683, 0.8327, 0.9995], ["Se", 0.8679, 0.8323, 0.1232], ["W", 0.3679, 0.4984, 0.0615], ["Se", 0.0362, 0.1659, 0.0005], ["Se", 0.0362, 0.1656, 0.1226], ["W", 0.5338, 0.8313, 0.0617], ["Se", 0.2015, 0.4993, 0.9999], ["Se", 0.2013, 0.4986, 0.1234], ["W", 0.5347, 0.3323, 0.0613], ["Se", 0.2022, 0.9988, 0.9999], ["Se", 0.2015, 0.999, 0.1232], ["W", 0.7017, 0.6661, 0.0612], ["Se", 0.3688, 0.3328, 0.9994], ["Se", 0.3687, 0.3323, 0.1233], ["W", 0.8678, 0.9986, 0.0614], ["Se", 0.5342, 0.6654, 0.9998], ["Se", 0.5349, 0.665, 0.1232], ["W", 0.7014, 0.1653, 0.0614], ["Se", 0.3677, 0.832, 0.0001], ["Se", 0.3679, 0.8323, 0.1236], ["W", 0.8679, 0.4992, 0.0611], ["Se", 0.5353, 0.1654, 0.9998], ["Se", 0.5354, 0.1662, 0.1233], ["W", 0.0345, 0.8322, 0.0614], ["Se", 0.7012, 0.499, 0.9994], ["Se", 0.701, 0.4995, 0.1226], ["W", 0.035, 0.3328, 0.0615], ["Se", 0.6996, 0.9972, 1.0], ["Se", 0.7007, 0.998, 0.1226], ["O", 0.674, 0.1349, 0.7424], ["Ti", 0.4315, 0.1491, 0.5374], ["O", 0.9667, 0.891, 0.5693], ["O", 0.2856, 0.2944, 0.3364], ["Al", 0.5481, 0.8725, 0.3049], ["O", 0.5759, 0.921, 0.239], ["O", 0.6335, 0.2679, 0.5261], ["O", 0.7223, 0.7747, 0.5594], ["Al", 0.6799, 0.9506, 0.661], ["O", 0.9509, 0.4049, 0.7332], ["O", 0.7198, 0.1943, 0.3904], ["O", 0.294, 0.8463, 0.6323], ["O", 0.1314, 0.6154, 0.3719], ["Ti", 0.4215, 0.5538, 0.47], ["O", 0.2572, 0.045, 0.5918], ["O", 0.065, 0.1105, 0.6432], ["Al", 0.6877, 0.1922, 0.6755], ["Al", 0.9681, 0.6912, 0.6469], ["O", 0.4032, 0.8869, 0.7612], ["Al", 0.2324, 0.9623, 0.6476], ["O", 0.4663, 0.0214, 0.5589], ["Ti", 0.3921, 0.3055, 0.3837], ["O", 0.5743, 0.4954, 0.3735], ["Ti", 0.9072, 0.2289, 0.4119], ["Ti", 0.669, 0.4747, 0.7217], ["Al", 0.1204, 0.5473, 0.4311], ["O", 0.3368, 0.365, 0.4437], ["O", 0.2502, 0.1851, 0.7984], ["O", 0.8734, 0.6874, 0.4951], ["O", 0.3096, 0.0393, 0.7053], ["O", 0.546, 0.5348, 0.5046], ["O", 0.7145, 0.5224, 0.5761], ["Al", 0.0938, 0.1507, 0.7779], ["O", 0.1437, 0.8781, 0.5052], ["O", 0.2272, 0.1243, 0.4019], ["Al", 0.894, 0.5112, 0.2872], ["O", 0.4013, 0.57, 0.7087], ["O", 0.0407, 0.3231, 0.6014], ["Al", 0.3474, 0.1293, 0.8276], ["Ti", 0.15, 0.2552, 0.6063], ["O", 0.1843, 0.8178, 0.3212], ["O", 0.4588, 0.113, 0.4655], ["O", 0.2309, 0.5299, 0.4705], ["Al", 0.6821, 0.2579, 0.7866], ["Al", 0.8236, 0.1357, 0.8461], ["O", 0.6194, 0.7764, 0.3278], ["Al", 0.1966, 0.6734, 0.6163], ["O", 0.1043, 0.1457, 0.5479], ["Al", 0.1322, 0.0002, 0.5461], ["O", 0.8217, 0.0359, 0.4022], ["Al", 0.5431, 0.4666, 0.5631], ["O", 0.1192, 0.4969, 0.8193], ["Al", 0.4466, 0.2007, 0.726], ["Al", 0.3779, 0.5354, 0.6443], ["O", 0.561, 0.028, 0.6587], ["O", 0.072, 0.6187, 0.6603], ["O", 0.7033, 0.384, 0.4397], ["O", 0.1046, 0.7082, 0.7555], ["O", 0.8522, 0.5798, 0.6917], ["O", 0.0248, 0.2159, 0.4696], ["Ti", 0.6429, 0.2069, 0.4628], ["O", 0.5086, 0.0024, 0.3311], ["O", 0.4457, 0.2949, 0.5704], ["O", 0.7208, 0.4273, 0.7747], ["O", 0.4068, 0.1705, 0.8867], ["Al", 0.8692, 0.2127, 0.6058], ["O", 0.2819, 0.3621, 0.6549], ["Al", 0.1874, 0.6575, 0.3091], ["O", 0.056, 0.5377, 0.2756], ["O", 0.2432, 0.9512, 0.8151], ["Ti", 0.5815, 0.9512, 0.7693], ["O", 0.1512, 0.3184, 0.7494], ["O", 0.7931, 0.4417, 0.2348], ["O", 0.5258, 0.7469, 0.7952], ["O", 0.952, 0.4059, 0.4291], ["O", 0.0446, 0.2593, 0.3732], ["O", 0.8061, 0.1285, 0.6617], ["Ti", 0.6295, 0.1987, 0.3374], ["O", 0.4301, 0.6773, 0.5245], ["O", 0.8852, 0.9393, 0.4804], ["Al", 0.1227, 0.1615, 0.359], ["O", 0.4475, 0.3557, 0.7268], ["O", 0.5069, 0.239, 0.3636], ["O", 0.867, 0.1514, 0.212], ["Ti", 0.0104, 0.3499, 0.7843], ["O", 0.8629, 0.6041, 0.4059], ["Al", 0.0467, 0.6854, 0.5218], ["Al", 0.5539, 0.6915, 0.7389], ["O", 0.3668, 0.7555, 0.3158], ["O", 0.5614, 0.8473, 0.6093], ["Ti", 0.2323, 0.9861, 0.4451], ["O", 0.7755, 0.2982, 0.612], ["O", 0.9886, 0.0144, 0.3337], ["O", 0.8383, 0.0733, 0.563], ["O", 0.291, 0.5937, 0.6101], ["Al", 0.8319, 0.7026, 0.5564], ["O", 0.9676, 0.6826, 0.5835], ["O", 0.8138, 0.9041, 0.6498], ["Ti", 0.0357, 0.7241, 0.3692], ["O", 0.7709, 0.1512, 0.4769], ["Al", 0.3442, 0.8876, 0.3491], ["O", 0.1667, 0.6518, 0.552], ["O", 0.6552, 0.6208, 0.7336], ["O", 0.2586, 0.4004, 0.5403], ["Al", 0.8472, 0.932, 0.5858], ["Al", 0.7638, 0.3976, 0.5632], ["O", 0.7617, 0.3993, 0.331], ["O", 0.7713, 0.7789, 0.394], ["O", 0.6206, 0.86, 0.7164], ["O", 0.604, 0.2853, 0.6911], ["O", 0.4961, 0.1822, 0.7879], ["O", 0.8505, 0.1272, 0.9076], ["O", 0.3015, 0.9046, 0.4095], ["O", 0.6733, 0.1988, 0.266], ["O", 0.0626, 0.6464, 0.4592], ["Al", 0.8718, 0.0831, 0.4972], ["Ti", 0.1968, 0.2632, 0.4938], ["Al", 0.3107, 0.3846, 0.7215], ["Al", 0.5529, 0.7199, 0.5698], ["O", 0.9732, 0.1746, 0.8123], ["O", 0.663, 0.007, 0.8271], ["Al", 0.2549, 0.5635, 0.5385], ["O", 0.4887, 0.6564, 0.4181], ["O", 0.8964, 0.4812, 0.5214], ["O", 0.2621, 0.1264, 0.498], ["O", 0.8264, 0.2811, 0.8202], ["O", 0.9275, 0.6641, 0.3179], ["Ti", 0.2436, 0.883, 0.7588], ["O", 0.5111, 0.5704, 0.6048], ["Al", 0.6026, 0.6639, 0.3745], ["Al", 0.8803, 0.5075, 0.4575], ["Ti", 0.8875, 0.8073, 0.4459], ["O", 0.0042, 0.0105, 0.7415], ["Al", 0.9943, 0.5692, 0.7198], ["Al", 0.7119, 0.4649, 0.3811], ["O", 0.0544, 0.8644, 0.6654], ["Al", 0.4648, 0.9337, 0.6101], ["Al", 0.9752, 0.9685, 0.6814], ["O", 0.7369, 0.0185, 0.3066], ["Ti", 0.813, 0.9429, 0.3497], ["O", 0.0506, 0.8698, 0.4124], ["Al", 0.7292, 0.0842, 0.249], ["H", 0.837, 0.4575, 0.2033], ["H", 0.5107, 0.893, 0.2126], ["H", 0.715, 0.2917, 0.2494], ["H", 0.9472, 0.235, 0.2199], ["H", 0.1318, 0.586, 0.8126], ["H", 0.9428, 0.1647, 0.918], ["H", 0.3523, 0.1209, 0.9143], ["H", 0.5429, 0.7341, 0.8288]]}, "definitions": "The barrier for holes is the channel's valence edge less the insulator's, and that for electrons is the insulator's conduction edge less the channel's. By our own rule, the glass's valence edge passes over one filled level for every 20 anions, which in oxides usually puts it 0.2 to 0.7 eV under the highest, and with nitrogen can put it further. Its conduction edge passes over up to as many empty levels that are spread over fewer than ten atoms.", "run_times": ["r²SCAN and HSE06 on the channel in our DFT code, 2 runs (3 to 12 atoms): 24 to 45 s each on 16 vCPUs (AMD EPYC, Intel Xeon).", "melt, quench and vibrations of the glass with PET-MAD, 6 runs (114 atoms): 2,612 to 3,048 s each on 4 vCPUs (AMD EPYC).", "r²SCAN relaxation of the glass in our DFT code, 6 runs (114 atoms): 104 to 600 s each on 16 vCPUs (AMD EPYC, Intel Xeon).", "levels of the glass in our DFT code, once with HSE06 and twice with dielectric-dependent PBE0, 6 runs (114 atoms): 201 to 953 s each on 16 vCPUs (AMD EPYC).", "melt and quench of the film with PET-MAD, 16 runs (150 atoms): 995 to 2,243 s each on 4 vCPUs (AMD EPYC, Intel Xeon).", "relaxation of the sheet on the film with PET-MAD and D3, 16 runs (186 atoms): 412 to 1,109 s each on 4 vCPUs (AMD EPYC).", "r²SCAN+rVV10 relaxation of the stack in our DFT code, 16 runs (186 atoms): 77 to 430 s each on 16 vCPUs (AMD EPYC, Intel Xeon)."]}